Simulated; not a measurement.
{"formula": "Ca4Ti3O10", "space_group": "Pbca", "property": "Seebeck coefficient against doping and temperature", "of": {"carriers": "electrons"}, "method": {"name": "Boltzmann equation at a constant relaxation time, on r²SCAN's bands with spin–orbit coupling", "program": "The DFT code and BoltzTraP2 26.3.1", "known_error": "In our only tests with gaps over 1 eV in r²SCAN, on three oxides and TiCoSb, whose gaps reach 2.2 eV, it fell short of all 14 measured coefficients, typically by a third. Our checks add no k-points between the lines that a note describes, so a value can occasionally be off by several times what they show, above all where many bands cross near an edge, as in a supercell."}, "notes": ["Each mass is that of one parabolic band with as many electrons and the same conductivity or Seebeck coefficient.", "While one sign of carrier conducts, the coefficient depends on how the relaxation time changes with energy, and not on its length. The second set of values has scattering in proportion to the density of states, which in doped crystals missed measurements by more, nearly always falling short, and sometimes had the wrong sign.", "Doping only moves the Fermi level in the static crystal's bands, which is crude at 10²¹ per cm³. Phonon drag and polarons are left out, and whether the crystal can be so doped or so heated isn't calculated.", "The remaining notes are on the crystal's structure and ground state.", "The gap in r²SCAN is typically 20 to 30% too narrow, by our tests."], "caution": "Some of these results are doubtful; see the notes after them.", "structure": {"cell": {"a": 5.392, "b": 5.453, "c": 27.007}, "sites": [["Ca", "8c", 0.0056, 0.0391, 0.4304], ["Ca", "8c", 0.0073, 0.5408, 0.7949], ["Ti", "4a", 0, 0, 0], ["Ti", "8c", 0.0005, 0.0082, 0.8578], ["O", "8c", 0.0644, 0.5193, 0.2877], ["O", "8c", 0.0736, 0.5175, 0.5704], ["O", "8c", 0.2104, 0.7125, 0.1512], ["O", "8c", 0.2107, 0.7081, 0.8692], ["O", "8c", 0.2093, 0.7095, 0.9891]], "relaxed_in": "r²SCAN", "starting_structure": "a calculated one from the Materials Project"}, "values": {"net_doping_per_cm3": [1e+18, 1e+19, 1e+20, 1e+21], "seebeck_coefficient_microvolt_per_K": {"300 K": [-561, -365, -179, -39], "600 K": [-648, -450, -255, -87], "900 K": [-702, -504, -308, -136]}, "seebeck_coefficient_with_scattering_by_density_of_states_microvolt_per_K": {"300 K": [-505, -310, -138, -22], "600 K": [-601, -403, -212, -40], "900 K": [-648, -450, -254, -71]}, "seebeck_coefficient_by_axis_microvolt_per_K": {"a": {"300 K": [-563, -366, -181, -40], "600 K": [-650, -452, -257, -90], "900 K": [-705, -507, -311, -139]}, "b": {"300 K": [-562, -365, -180, -37], "600 K": [-647, -449, -254, -84], "900 K": [-699, -501, -305, -132]}, "c": {"300 K": [null, null, -90, null], "600 K": [null, null, -234, null], "900 K": [null, null, null, null]}}, "conductivity_over_relaxation_time_1e18_per_ohm_m_s": {"300 K": [0.029, 0.29, 2.9, 25], "600 K": [0.027, 0.27, 2.7, 23], "900 K": [0.025, 0.25, 2.4, 21]}, "conductivity_over_relaxation_time_by_axis_1e18_per_ohm_m_s": {"a": {"300 K": [0.038, 0.38, 3.7, 34], "600 K": [0.036, 0.36, 3.5, 31], "900 K": [0.032, 0.32, 3.2, 28]}, "b": {"300 K": [0.049, 0.49, 4.8, 42], "600 K": [0.046, 0.46, 4.5, 38], "900 K": [0.041, 0.41, 4.0, 34]}, "c": {"300 K": [null, null, 0.055, null], "600 K": [null, null, 0.039, null], "900 K": [null, null, null, null]}}, "fermi_level_above_the_conduction_band_bottom_eV": {"300 K": [-0.1, -0.04, 0.03, 0.21], "600 K": [-0.26, -0.14, -0.01, 0.19], "900 K": [-0.44, -0.26, -0.08, 0.16]}, "conductivity_mass_in_electron_masses": {"300 K": [0.96, 0.97, 0.98, 1.1], "600 K": [1.0, 1.0, 1.0, 1.2], "900 K": [1.1, 1.1, 1.2, 1.4]}, "seebeck_mass_in_electron_masses": {"300 K": [1.7, 1.7, 1.7, 1.3], "600 K": [1.7, 1.7, 1.6, 1.5], "900 K": [1.7, 1.7, 1.7, 1.8]}, "highest_power_factor_over_relaxation_time_1e10_W_per_m_K2_s": {"300 K": 9.7, "600 K": 22, "900 K": 38}, "doping_at_that_power_factor_per_cm3": {"300 K": 2e+20, "600 K": 3e+20, "900 K": 1e+21}, "seebeck_coefficient_at_that_power_factor_microvolt_per_K": {"300 K": -139, "600 K": -158, "900 K": -136}, "gap_of_these_bands_eV": 2.86}, "ground_state": {"method": "r²SCAN", "program": "dft", "energy_above_hull_meV_per_atom": 7, "magnetic_order": "none"}, "notes_on_the_results": {"notes": ["The bands have a gap of 2.86 eV, against a gap of 2.87 eV without spin–orbit coupling.", "The sums count the calculated bands' states within 1.2 eV of the band edges, with BoltzTraP2's limit on the Fermi function's argument (fd._FD_XMAX) set to 60. For the second set, our script finds the mean squared velocity at each energy in bins of 0.005 meV, on up to eight randomly shifted k-meshes.", "BoltzTraP2 interpolated the bands from 522 k-points that symmetry leaves distinct, and misses further points near the edges by about 2 meV. The crystal's lattice planes lie up to 27.0 Å apart, so each k-point near a band edge was put on a line of 16 across the zone, at right angles to those planes. As a check, the sums were repeated with lines of half as many, and with a Fourier series that is smoother from one line to the next, each time with other random shifts. That changes the given tables of Seebeck coefficients and conductivities by 5% or less, with a coefficient's size taken as at least 86 μV/K and at most 500. Any that it changes by over 5%, or doesn't give, is null, as is an axis's coefficient wherever its conductivity is. So is any mass or power factor that rests on one, or itself changes by over 10%, or whose best doping isn't settled.", "The values without an axis are for grains of all orientations side by side. It can conduct under 5% as well along c as it does at best, so the coefficient there is of little use.", "The highest power factor is sought among the dopings of 10¹⁷ to 10²¹ per cm³ that give the coefficient the carriers' own sign, and leave the Fermi level within 0.5 eV of the gap. At 900 K it is still rising at one of those limits."]}, "run_times": {"this_property": ["r²SCAN+SOC single point with band energies, 4 runs (68 atoms, 18 k-points): from 1.9 min (bands at 18 k-points) to 3.4 min (bands at 41 k-points) on 16 vCPUs (AMD EPYC), summing to 11 min.", "r²SCAN+SOC single point with band energies, 6 runs (68 atoms, 18 k-points): from 3.6 min (bands at 72 k-points) to 11 min (bands at 73 k-points) on 16 vCPUs (Intel Xeon), summing to 49 min.", "BoltzTraP2, band interpolation and Boltzmann transport, 3 runs (68 atoms, 62 bands): from 73 s (290 irreducible k-points) to 4.7 min (522 irreducible k-points) on 4 vCPUs (Intel Xeon), summing to 9.1 min.", "Together these used 17 vCPU-hours."]}}